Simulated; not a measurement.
{"formula": "Sc2SiS", "space_group": "Cmcm", "property": "surface energy and work function", "of": {"face": "(1 1 0)", "termination": "Sc, with S at 0.47 Å, Sc at 0.96 Å and Si at 1.47 Å beneath it as cut"}, "method": {"name": "r²SCAN on a slab", "program": "dft", "known_error": "In our r²SCAN tests, work functions were 0.2 eV too low on average and up to 0.7 (37 faces of 16 crystals), and five elements' mean surface energies within 21% of measurement; compounds' are untested."}, "notes": ["The surface stress is rough: in our test on one face of a metal, it went from 0.8 to 1.9 N/m with the mesh and the thickness.", "The cut breaks 15.7 Sc–Sc (3.27 to 3.48 Å), 15.7 Sc–Si (2.70 to 2.90 Å) and 10.5 Sc–S (2.67 Å) bonds per nm², for the two new faces together.", "The slab is bare and stoichiometric. A learned potential (PET-OMat) chose its cut and starting positions, from which r²SCAN relaxed it. A reconstruction may have been missed, and no other thickness was tried."], "structure": {"cell": {"a": 3.81, "b": 20.342, "c": 3.697}, "sites": [["Sc", "4c", 0, 0.0663, 0.25], ["Sc", "4c", 0, 0.3228, 0.25], ["Si", "4c", 0, 0.4586, 0.25], ["S", "4c", 0, 0.1918, 0.25]], "relaxed_in": "r²SCAN", "starting_structure": "a calculated one from the Alexandria database", "slab": {"atoms": 24, "thickness_A": 11.2, "surface_cell": {"a": 3.7, "b": 10.35, "gamma": 90.0}}}, "values": {"surface_energy_J_per_m2": 1.56, "work_function_eV": 2.65, "tensile_surface_stress_averaged_over_directions_N_per_m": 1.2, "outer_atoms_move_out_from_slab_middle_A": {"Sc": -0.11}}, "ground_state": {"method": "r²SCAN", "program": "dft", "energy_above_hull_meV_per_atom": 0, "magnetic_order": "none"}, "run_times": {"this_property": ["The learned potential PET-OMat, first guess at the structure, which DFT may not use (8 atoms): 7 s on 4 vCPUs (Intel Xeon).", "The learned potential PET-OMat, screening and relaxations of candidate slabs, 3 runs (at most 112 atoms): from 25 s (1 face) to 2.1 min (15 faces) on 16 vCPUs (AMD EPYC), summing to 3.2 min.", "r²SCAN relaxation in a fixed cell (16 atoms, 100 k-points, cell with vacuum, 5 steps): 66 s on 4 vCPUs (Intel Xeon Platinum 8488C).", "r²SCAN relaxation in a fixed cell, 2 runs (24 atoms, 40 k-points, cell with vacuum): 28 s (6 steps) and 29 s (5 steps) on 16 vCPUs (AMD EPYC).", "r²SCAN single point, 2 runs: 52 s (16 atoms, 225 k-points, cell with vacuum) and 76 s (8 atoms, 1,575 k-points) on 4 vCPUs (Intel Xeon).", "r²SCAN single point, 4 runs: from 15 s (8 atoms, 1,620 k-points) to 27 s (24 atoms, 90 k-points, cell with vacuum) on 16 vCPUs (AMD EPYC), summing to 81 s.", "Together these used 1.7 vCPU-hours.", "These runs were for 3 cuts of its faces together."]}}